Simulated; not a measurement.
{"formula": "TaWMo2", "space_group": "P4/mmm", "property": "electric field gradients and quadrupole couplings", "method": {"name": "r²SCAN", "program": "dft", "known_error": "In our tests on 74 crystals, 83 quadrupole couplings of various elements lay typically 10% from the measured ones, and within 25% four times in five, though small ones can be far off."}, "notes": ["The gradients are for atoms at rest. Vzz is the tensor's principal value of largest size. A coupling is the size of eQVzz/h, for the isotope's tabulated quadrupole moment Q (Stone, IAEA, INDC(NDS)-0833, 2021).", "Spin–orbit coupling is left out, which can move the gradients at and beside Ta and W. In our tests it moved some heavy elements' by next to nothing, and Bi's in Bi₂Se₃ by over half.", "We haven't compared a gradient at W with measurement, so the known error doesn't cover it."], "caution": "Some of these results are doubtful; see the notes after them.", "values": {"sites": {"Ta": {"Vzz_1e21_V_per_m2": 4.34, "asymmetry": 0.0, "isotope": "181Ta", "quadrupole_coupling_size_MHz": 333, "highest_NQR_line_MHz": 71.4}, "W": {"Vzz_1e21_V_per_m2": -4.89, "asymmetry": 0.0}, "Mo": {"Vzz_1e21_V_per_m2": 0.21, "asymmetry": 0.0, "Vzz_axis": "along c", "isotope": "95Mo", "quadrupole_coupling_size_MHz": 0.11, "highest_NQR_line_MHz": 0.033}}}, "structure": {"cell": {"a": 3.186, "c": 6.38}, "sites": [["Ta", "1a", 0, 0, 0], ["W", "1b", 0, 0, 0.5], ["Mo", "2h", 0.5, 0.5, 0.2552]], "relaxed_in": "r²SCAN", "starting_structure": "a calculated one from the Open Quantum Materials Database"}, "ground_state": {"method": "r²SCAN", "program": "dft", "energy_above_hull_meV_per_atom": 4, "magnetic_order": "none"}, "notes_on_the_results": {"notes": ["By Löwdin's projections, Mo's d orbitals hold 5.36 electrons, and dxy + dx²−y² − (dxz + dyz)/2 − dz² is 0.00, with z along the axis of Vzz. These counts move charge from anions to cations, so they compare only between sites with like neighbours, and to about 0.03 electron. A positive imbalance makes Vzz more positive, but uneven p orbitals, which aren't counted, often outweigh it.", "At Ta and W, a coarser mesh of k-points may change the gradient by up to a quarter, or by 0.04 × 10²¹ V/m² where it is small."]}, "run_times": {"this_property": ["r²SCAN single point with electric field gradients (4 atoms, 15,000 k-points): 13 s on 16 vCPUs (AMD EPYC).", "r²SCAN single point with electric field gradients (4 atoms, 5,832 k-points): 19 s on 4 vCPUs (AMD EPYC).", "r²SCAN single point (4 atoms, 3,150 k-points): 17 s on 4 vCPUs (AMD EPYC).", "Together these used 5.9 vCPU-minutes."]}}